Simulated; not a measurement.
{"formula": "Rb3Mn2H9", "space_group": "R-3c", "property": "magnetic ground state among collinear orders", "method": {"name": "r²SCAN", "program": "dft", "known_error": "On insulators without a U in our tests, it told rightly whether a magnet has a net moment or is an antiferromagnet in 124 of 135, missed measured ordered moments by 0.4 μB on average, and gave an order to 9 of 22 that really have none. Its competing phases and elements may have used any of our builds. Put on one zero, their energies agreed within 0.13 meV per atom in nine of ten, but about one magnetic run in fifty ended in another state."}, "notes": ["The moments are spins alone, and a site's is that within a sphere whose radius is about 0.4 of its atom's shortest bond.", "A label such as H1 counts that element's sites, in the structure's order."], "caution": "Some of these results are doubtful; see the notes after them.", "structure": {"cell": {"a": 10.37, "c": 14.552}, "sites": [["Rb", "18e", 0.346, 0, 0.25], ["Mn", "12c", 0, 0, 0.1579], ["H", "18e", 0.8865, 0, 0.25], ["H", "36f", 0.0046, 0.1519, 0.3922]], "relaxed_in": "r²SCAN", "starting_structure": "a calculated one from the Alexandria database"}, "values": {"magnetic_order": "antiferromagnetic", "kind_of_order_is_decided_in_this_method": true, "net_moment_μB_per_formula_unit": 0.0, "site_moments_μB": {"Mn": [2.97, -2.97], "H1": [0.05, -0.05]}, "list_of_orders": [{"order": "the ground state's order (spins opposed in none of the Mn–Mn pairs at 2.68 Å, all at 4.60 Å and 1/3 at 5.99 Å)", "energy_meV_per_magnetic_atom": -9.7}, {"order": "spins opposed in none of the Mn–Mn pairs at 2.68 Å, all at 4.60 Å and all at 5.99 Å", "energy_meV_per_magnetic_atom": -8.9}, {"order": "spins opposed in none of the Mn–Mn pairs at 2.68 Å, half at 4.60 Å and half at 5.99 Å", "energy_meV_per_magnetic_atom": -5.6}, {"order": "spins opposed in none of the Mn–Mn pairs at 2.68 Å, none at 4.60 Å and 2/3 at 5.99 Å", "energy_meV_per_magnetic_atom": -0.7}, {"order": "parallel spins", "energy_meV_per_magnetic_atom": 0}, {"order": "spins opposed in all of the Mn–Mn pairs at 2.68 Å, all at 4.60 Å and all at 5.99 Å", "energy_meV_per_magnetic_atom": 503}]}, "ground_state": {"method": "r²SCAN", "program": "dft", "energy_above_hull_meV_per_atom": 7}, "notes_on_the_results": {"notes": ["By their coarse meshes of k-points, the list's energies can be several meV off.", "Spins are parallel out to 2.68 Å, and opposed in all of the Mn–Mn pairs at 4.60 Å and in 1/3 at 5.99 Å. The spins form (012) layers 2.1 to 3.6 Å apart, two up and two down.", "This is the lowest state found from 11 collinear starts. The list's distances and energies, per Mn, are from rougher runs with fewer k-points, on the structure relaxed from parallel spins. With the full k-points, and relaxed only where that promised a gain, this state lies 9.7 meV per Mn below parallel spins. Relaxing this order promised next to no gain, so its structure is the one to which the parallel start relaxed. The list leaves out further states, from +253 up.", "Without a U, the gap in r²SCAN of a compound with moments on an open d shell can be several times too narrow."]}}